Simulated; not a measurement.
{"formula": "PdSeS", "space_group": "P2_12_12_1", "property": "dielectric response", "method": {"name": "r²SCAN perturbation theory for the field, and r²SCAN+rVV10 finite displacements for the vibrations, at 0 K", "program": "dft", "known_error": "In our tests against measurements, in r²SCAN, electronic permittivities over 5, in transition metals' compounds, were typically 16% too high (12 crystals), and static ones under 20 in those compounds were 13% off (10, mostly measured at room temperature)."}, "notes": ["The indices and the reflectance, at normal incidence, hold well below the gap and above the vibrations, and the polarisability is by Clausius and Mossotti's relation. A single permittivity is a mean over directions, and the single index and the reflectance follow from the mean electronic permittivity. The principal indices are listed lowest first, and the birefringence is their spread.", "Tensors have x along a and y in the plane of a and b, and a Born tensor is that of the atom at its site's listed position, with a row for each direction of the field.", "The listed frequencies are harmonic, at Γ and transverse, with each degenerate set given once. Stability away from Γ wasn't calculated.", "The static permittivity is for a cell that keeps its shape, so it leaves out any part from a piezoelectric strain."], "caution": "Some of these results are doubtful; see the notes after them.", "structure": {"cell": {"a": 5.621, "b": 5.73, "c": 7.647}, "sites": [["Pd", "4a", 0.0207, 0.0075, 0.4997], ["Se", "4a", 0.1239, 0.6139, 0.4061], ["S", "4a", 0.0933, 0.8838, 0.9177]], "relaxed_in": "r²SCAN+rVV10", "starting_structure": "a calculated one from the Materials Project"}, "values": {"static_permittivity": 14.1, "electronic_permittivity": 13.3, "ionic_permittivity": 0.77, "refractive_index": 3.65, "principal_refractive_indices": [2.788, 3.989, 4.029], "birefringence": 1.241, "reflectance_below_the_gap": 0.325, "electronic_polarisability_Å3_per_formula_unit": 11.8, "static_permittivity_tensor": [[17.3, 0, 0], [0, 17.0, 0], [0, 0, 7.93]], "electronic_permittivity_tensor": [[16.2, 0, 0], [0, 15.9, 0], [0, 0, 7.77]], "born_charges_e": [{"site": "Pd", "mean": -0.53, "tensor": [[-0.86, 0.45, 0.14], [-0.49, -0.89, -0.24], [-0.22, -0.06, 0.15]]}, {"site": "Se", "mean": 0.63, "tensor": [[0.9, 0.71, -0.35], [0.84, 0.77, 0.08], [-0.13, -0.09, 0.21]]}, {"site": "S", "mean": -0.09, "tensor": [[-0.04, -0.63, 0.04], [-0.73, 0.12, -0.29], [-0.07, -0.03, -0.35]]}], "infrared_active_frequencies_cm-1": [23, 54, 82, 124, 131, 134, 149, 149, 152, 186, 187, 188, 233, 238, 243, 261, 268, 272, 333, 338, 343, 364, 381, 382], "permittivity_that_each_adds": [0.03, 0.0, 0.0, 0.05, 0.0, 0.2, 0.21, 0.0, 0.09, 0.01, 0.0, 0.01, 0.01, 0.0, 0.01, 0.06, 0.01, 0.08, 0.0, 0.0, 0.0, 0.0, 0.0, 0.0], "other_optical_frequencies_cm-1": [33, 81, 121, 147, 183, 232, 263, 332, 366], "highest_polar_longitudinal_frequency_cm-1": 383}, "ground_state": {"method": "r²SCAN+rVV10", "program": "dft", "energy_above_hull_meV_per_atom": 14, "magnetic_order": "none"}, "notes_on_the_results": {"notes": ["Light that passes straight through the layers has indices of 3.989 and 4.029, which differ by 0.040. The least direct gap is only 0.87 eV in r²SCAN+rVV10, whose gaps are usually too narrow, so the electronic permittivity and the figures that grow with it may be too large. In our tests r²SCAN's ε∞ was 7% above measurement in GaAs, but 29% in Cu₂O, whose band edge has d states.", "For a field straight across the layers the static permittivity is 7.93. Of the 0.77 that the ions add to the mean permittivity, 0.21 comes from the vibration at 149 cm⁻¹ (kinetic energy 49% Pd and 44% Se), 0.20 from that at 134 cm⁻¹ (51% Pd and 43% Se) and 0.09 from that at 152 cm⁻¹ (67% Se, 19% Pd and 14% S). The polar vibrations' mean frequency, weighted by what each adds and taken over inverse squares, is 156 cm⁻¹. That leaves out those under 124 cm⁻¹, which together add only 0.03.", "The lowest optical vibration's kinetic energy is 51% Pd, 35% Se and 14% S, and the highest one's 79% S and 19% Se.", "With so narrow a gap the electronic permittivity can be far off.", "The remaining notes are on the crystal's structure and ground state.", "In r²SCAN+rVV10, a gap as narrow as this crystal's is often half the real one, or less."]}, "run_times": {"this_property": ["r²SCAN+rVV10 finite-difference Γ-point phonons with their ground state (12 atoms, 96 k-points): 2.7 min on 16 vCPUs (Intel Xeon).", "r²SCAN DFPT permittivity and Born charges with their ground state (12 atoms, 96 k-points, further k-points of its own for the field's response): 70 s on 16 vCPUs (Intel Xeon).", "Together these used 62 vCPU-minutes."]}}